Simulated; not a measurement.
{"film": "amorphous In–Ga oxide (In:Ga = 1:5)", "defect": "one added H", "method": "Plane-wave PAW DFT in VASP 6.6.1, with the potentials In_d, Ga_d_GW, Zn, O and H, at 450 eV, in a periodic amorphous cell of about 72 metal atoms, made self-consistent at the one k-point (¼, ¼, ¼). Each run begins with a rough one in PBEsol, which in a charged cell gives a BRMIX warning, as it starts from neutral atoms. Every run is a single point at a structure that r²SCAN relaxed in our DFT code, in a cell that a learned potential had quenched. A defect's structure is a minimum from a search about one site. It needn't be the lowest there, nor its charge the stable one. The cell has one defect for about 100 O, and a uniform background cancels any charge. Its O are matched to the perfect film's by the least movement, which also names any vacant site, and a distance from the defect is from the nearest of that site and its H. r²SCAN and LAK are meta-GGAs, and HSE06 is a screened hybrid. A quadrupole coupling, as NMR sees it, is C_Q = eQV_zz/h, where V_zz is the largest principal value in size of the electric field gradient at the nucleus, with the atoms at rest and no spin. η is that tensor's asymmetry, from 0 to 1, and near 1 the sign of C_Q means little. Q is 2.85783 for ²H, −25.58 for ¹⁷O, 772 for ¹¹⁵In, 107 for ⁷¹Ga and 122 for ⁶⁷Zn, in mb (Pyykkö, Mol. Phys. 116, 1328, 2018), the last good to 8%. The cores are frozen, so their polarisation is left out. The atoms described are any H, any hydroxyl's O, the nearest metal to any H on metal and, where electrons are trapped, the nearby metal or pair of metals whose spheres gain most s electrons in r²SCAN. Beside an H, those must also match the metals that hold the electrons in our DFT code. If that leaves no O or no metal, the most changed one is added, which is that within 4 Å whose 1s level the defect moves most, up or down. In, Ga and Zn count as bonded to O within 2.65, 2.35 and 2.5 Å, and to H within 2.45, 2.2 and 2.25, and H to O within 1.3.", "film's_making": "The film is modelled by 8 cubic, periodic and stoichiometric cells of 180 atoms, with no surface and no hydrogen of their own. A learned potential cooled each from a melt, at 10 K/ps from 1,900 to 700 K, at no pressure. r²SCAN relaxed the cells to zero pressure, though a cube keeps a shear stress of about 1 GPa, and aged them: it put a vacancy (neutral, and +2) or a proton at each O, or a hydride beside each metal atom, relaxed, undid that and relaxed again, and kept any form that was over 0.04 eV lower with no O–O or metal–metal bond. A wider search can still find lower ones. A sputtered or ALD film isn't made so, and its structure may differ.", "known_errors": "Against PySCF's r²SCAN with all electrons in 11 small molecules, the gradients at In, Ga and Zn were on average 10 to 12% too small with the usual potentials, and 2 to 4% with semicore ones, which free the next s and p shells. With either they were about 4% too small at O, and 3% too large at H. In four cells of amorphous InGaZnO₄, semicore potentials raised In's by 10%, Ga's by 9% and Zn's by 4%. No value here is corrected for that. In five defects' cells with the usual potentials, a cutoff of 600 eV or four k-points moved an element's in r²SCAN by under 1% on average. No larger cell was tried, and no second code has repeated a film.", "lab_check": "Against seven measured couplings of Zn, Ga and O in crystalline oxides and hydroxides, r²SCAN's median miss was 20%, which misses our bar of 15%, LAK's 20% and HSE06's 18%. r²SCAN's were 20 to 26% too small at three Ga, 43% at the one Zn, and up to 17% too large at three O. With semicore potentials, which we tried afterwards, its median miss was 18%. We found none at In or H, or in a film.", "series": "Quadrupole couplings: added H atoms in amorphous In–Ga oxide (In:Ga = 1:5)", "cell": {"name": "cell 4, site 140", "atoms_with_no_defect": "In12 Ga60 O108", "side_Å": 13.06, "film's_density_g/cm³": 5.5}, "charge": "−1", "hydrogen_is": "a hydroxyl", "atoms_within_4_Å_of_the_defect_or_described_below,_by_their_numbers_in_this_cell,_xyz_in_Å": "H 180: 0.00 0.00 0.00; O 130: 0.16 0.07 0.95; Ga 37: -1.33 -0.41 2.16; In 2: 1.87 -1.25 1.45; O 74: 0.85 -2.56 -0.02; Ga 48: -2.62 0.71 -0.71; O 81: -2.62 0.68 1.18; Ga 39: -1.09 2.45 -1.57; O 79: -0.58 -0.38 -3.03; O 149: 3.11 0.11 0.17; O 139: -0.22 -2.05 2.45; Ga 66: -0.75 -3.01 0.86; O 140: -2.34 -1.95 1.06; O 91: -2.91 -1.02 -1.46; O 118: 2.42 0.33 -2.41; Ga 51: 0.81 0.71 -3.26; O 114: 0.41 2.40 -2.66; O 146: -0.65 0.79 3.51; O 177: 2.40 0.60 2.71; O 85: -0.31 3.79 -0.43; Ga 61: 3.22 1.68 1.29", "about_this_form": ["Its H is bonded as at charge +1, and metals nearby trap the two further electrons. Except in Ga-rich films with no In, such forms nearly always lie over their site's form at +1 in HSE06, even with the Fermi level at the conduction edge.", "The film doesn't go back once this defect is undone, so its changes include a lasting rearrangement."], "nuclei": [{"nucleus": "²H of atom 180", "is": "a hydroxyl's H", "neighbours_(and_how_many_O_each_metal_has)": "nearest O at 0.964 and 2.70 Å; its O has Ga at 1.98 Å (6 O), In at 2.23 Å (7 O)", "C_Q_MHz": {"r²SCAN": 0.309, "LAK": 0.31, "HSE06": 0.31}, "η": {"r²SCAN": 0.05, "LAK": 0.05, "HSE06": 0.05}}, {"nucleus": "¹⁷O of atom 130", "is": "a hydroxyl's O", "neighbours_(and_how_many_O_each_metal_has)": "Ga at 1.98 Å (6 O), In at 2.23 Å (7 O); H at 0.964 Å", "from_the_defect_Å": 0.96, "in_the_perfect_film": "Ga at 1.77 Å (4 O), Ga at 1.79 Å (4 O)", "moved_from_there_Å": 2.56, "in_the_perfect_film_in_r²SCAN": {"C_Q_MHz": 5.1, "η": 0.65}, "C_Q_MHz": {"r²SCAN": -7.33, "LAK": -7.52, "HSE06": -7.33}, "η": {"r²SCAN": 0.69, "LAK": 0.61, "HSE06": 0.71}}, {"nucleus": "⁷¹Ga of atom 39", "is": "a metal with a share of the trapped electrons", "neighbours": "O at 1.85, 1.92 and 1.94 Å; nearest metal Ga at 2.47 Å", "from_the_defect_Å": 3.11, "in_the_perfect_film": "O at 1.77, 1.82, 1.86 and 1.88 Å; nearest metal Ga at 3.04 Å", "moved_from_there_Å": 0.29, "s_electrons_gained_in_r²SCAN": 0.1, "in_the_perfect_film_in_r²SCAN": {"C_Q_MHz": -16.3, "η": 0.44}, "C_Q_MHz": {"r²SCAN": -27.0, "LAK": -28.4, "HSE06": -28.1}, "η": {"r²SCAN": 0.37, "LAK": 0.36, "HSE06": 0.37}}, {"nucleus": "⁷¹Ga of atom 48", "is": "a metal with a share of the trapped electrons", "neighbours": "O at 1.89, 1.91 and 1.94 Å; nearest metal Ga at 2.47 Å", "from_the_defect_Å": 2.8, "in_the_perfect_film": "O at 1.79, 1.86, 1.87 and 1.89 Å; nearest metal Ga at 3.07 Å", "moved_from_there_Å": 0.31, "s_electrons_gained_in_r²SCAN": 0.08, "in_the_perfect_film_in_r²SCAN": {"C_Q_MHz": 19.0, "η": 0.52}, "C_Q_MHz": {"r²SCAN": 18.1, "LAK": 18.8, "HSE06": 18.7}, "η": {"r²SCAN": 0.76, "LAK": 0.86, "HSE06": 0.79}}], "other_atoms_within_4_Å": {"columns": "the atom (and its neighbours), its distance from the defect in Å, C_Q in MHz in the perfect film in r²SCAN, the same here in r²SCAN, LAK and HSE06, and η here in r²SCAN", "rows": ["Ga 37 (6 O, was 5 O) 2.57 -16.2 4.0 4.1 4.1 0.73", "In 2 (7 O, was 6 O) 2.68 -120 146 142 154 0.90", "O 74 (InGa2) 2.70 5.31 5.55 5.11 5.79 0.52", "O 81 (Ga3) 2.96 6.67 6.31 5.98 6.50 0.10", "O 79 (Ga2) 3.11 -6.38 -7.32 -6.88 -7.58 0.27", "O 149 (InGa2) 3.11 3.62 4.34 4.19 4.39 0.68", "O 139 (InGa3, was InGa2) 3.20 3.52 3.33 3.20 3.38 0.39", "Ga 66 (5 O) 3.22 20.1 14.7 14.6 15.2 0.43", "O 140 (Ga4) 3.22 -3.31 3.31 3.17 3.41 0.84", "O 91 (Ga3) 3.41 6.21 6.07 5.69 6.29 0.32", "O 118 (Ga3) 3.43 6.67 6.30 5.94 6.47 0.13", "Ga 51 (4 O) 3.44 16.9 -11.8 -11.9 -12.5 0.96", "O 114 (InGa2) 3.60 4.45 4.55 4.14 4.79 0.28", "O 146 (Ga3) 3.66 5.40 5.51 5.21 5.64 0.17", "O 177 (InGa3, was InGa2) 3.67 4.81 -2.16 -1.98 -2.26 0.41", "O 85 (Ga3) 3.83 5.26 5.46 5.01 5.69 0.67", "Ga 61 (5 O) 3.85 -12.7 14.0 13.9 14.5 0.46"]}, "run_times": ["r²SCAN ground state, with core levels and field gradients, in VASP, 2 runs (180 to 181 atoms): 666 to 686 s each on 16 vCPUs (Intel Xeon).", "LAK ground state, with core levels and field gradients, in VASP (181 atoms): 715 s on 16 vCPUs (AMD EPYC).", "HSE06 ground state, with core levels and field gradients, in VASP (181 atoms): 3,462 s on 16 vCPUs (AMD EPYC)."]}